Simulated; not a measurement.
{"formula": "Rb3Li3As2", "space_group": "R-3m", "property": "effective masses", "method": {"name": "r²SCAN+rVV10 without spin–orbit coupling or phonons, as the bare bands' conductivity masses, averaged over each edge's carriers at 300 K", "program": "The DFT code and BoltzTraP2 26.3.1", "known_error": "In our tests against HSE06 with spin–orbit coupling, r²SCAN's mean masses were 8% off for the electrons of 12 semiconductors and 13% off for the holes of nine, which were mostly too light."}, "notes": ["A carrier's mass is the harmonic mean over directions.", "The distance to the next band is the least at one k-point, among the states within 0.1 eV of the edge.", "Coordinates of k are in the reciprocal axes of the conventional cell.", "The remaining notes are on the crystal's structure and ground state.", "The gap in r²SCAN+rVV10 is typically 20 to 30% too narrow, by our tests."], "values": {"electron_mass_mₑ": 0.22, "electron_masses_by_direction_mₑ": {"in the ab plane": 0.22, "along c": 0.23}, "electron_density_of_states_mass_mₑ": 0.21, "effective_density_of_conduction_states_at_300_K_per_cm3": 2.5e+18, "conduction_bottom_at": "Γ", "distance_to_the_next_conduction_band_eV": 1.14, "hole_mass_mₑ": 2.6, "hole_masses_by_direction_mₑ": {"in the ab plane": 3.7, "along c": 1.6}, "hole_density_of_states_mass_mₑ": 8.3, "effective_density_of_valence_states_at_300_K_per_cm3": 6e+20, "valence_top_at": "near k = (0.12, 0.44, 1)", "distance_to_the_next_valence_band_eV": 0.0}, "structure": {"cell": {"a": 6.158, "c": 22.237}, "sites": [["Rb", "3a", 0, 0, 0], ["Rb", "6c", 0, 0, 0.3989], ["Li", "9d", 0.5, 0, 0.5], ["As", "6c", 0, 0, 0.2438]], "relaxed_in": "r²SCAN+rVV10", "starting_structure": "a calculated one, made by putting other elements into a structure from the Materials Project or the Crystallography Open Database and relaxing it with the learned potential PET-OMat"}, "ground_state": {"method": "r²SCAN+rVV10", "program": "dft", "energy_above_hull_meV_per_atom": 30, "magnetic_order": "none"}, "run_times": {"this_property": ["r²SCAN+rVV10 single point with band energies, 2 runs (8 atoms, 49 k-points): 9 s (bands at 32 k-points) and 14 s (bands at 63 k-points) on 4 vCPUs (Intel Xeon).", "r²SCAN+rVV10 single point with band energies, 4 runs (8 atoms, 49 k-points): from 6 s (bands at 257 k-points) to 14 s (bands at 320 k-points) on 16 vCPUs (Intel Xeon), summing to 37 s.", "BoltzTraP2, band interpolation and Boltzmann transport (8 atoms, 6 bands, 527 irreducible k-points): 15 s on 4 vCPUs (Intel Xeon).", "Together these used 12 vCPU-minutes."]}}